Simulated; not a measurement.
{"formula": "SrYZn2", "space_group": "P4/mmm", "property": "orbital make-up of the electronic states", "method": {"name": "r²SCAN, with Löwdin's projections of the states", "program": "our DFT code", "known_error": "In our tests on 61 crystals, our DFT code and VASP agreed within 0.05 eV on a centre and 1 point on a share nine times in ten, but another choice of orbitals often changes a share by 10 to 60% of itself, and typically moves a centre by 0.1 eV, or by 0.3 for an early metal's d and 0.7 for a metal's p."}, "notes": ["Our DFT code projects the states on free atoms' orbitals, made orthogonal by Löwdin's method, and our own script averages over energy, so counts and shares are approximate.", "A shell's centre is the mean energy of the middle 80% of its filled states, over all its element's atoms, and its marks are the means around their 10% and 90% points. Its count includes its share of the bonds, so a formally empty shell has one too.", "In our tests against measurement (in arXiv:1505.05245 and arXiv:2007.11150), r²SCAN put the d states of Zn and Cd 1.6 to 3.2 eV too high.", "Energies are from the Fermi level, and states are counted down to −17 eV. A shell may have gaps between its marks, so its centre is a mean and needn't be a level. Weight in a distant band can pull a mark far out, and the centre too.", "Densities of states are of both spins, and are converged to about 5%, except beside narrow peaks and in dips. Those at the Fermi level are averaged over about 0.1 eV, so beside a steep edge they take in its tail.", "The rest of the states lies in shells that aren't named, such as most elements' outer s, or in no orbital, as between the atoms. Most metals' empty p shells aren't projected on, so their neighbours' counts and shares take in part of that weight.", "The empty d shell of Sr is projected on for the shares, and not for the counts.", "The d shells of Sr and Y are wide enough to take in part of the neighbours' states, so their weight in the filled states and at the Fermi level can be too high."], "values": {"filled_shells": {"Y 4d": {"electrons_per_atom": 2.6, "centre_eV": -1.55, "lower_mark_eV": -4.2, "upper_mark_eV": -0.3}, "Zn 3d": {"electrons_per_atom": 10.0, "centre_eV": -7.27, "lower_mark_eV": -7.4, "upper_mark_eV": -7.2}}, "states_at_the_fermi_level_per_eV_per_atom": 0.56, "mean_states_per_eV_per_atom_in_ranges_from_the_fermi_level": {"−1.5 to 0 eV": 0.67, "−0.3 to 0 eV": 0.49, "0 to 0.3 eV": 0.73, "0 to 1.5 eV": 0.59}, "shares_at_the_fermi_level_percent": {"Y 4d": 37, "Sr 4d": 24, "Zn 3d": 1, "the rest": 38}, "states_at_the_fermi_level_per_eV_per_atom_of_its_element": {"Sr 4d": 0.54, "Y 4d": 0.83, "Zn 3d": 0.007}}, "structure": {"cell": {"a": 5.268, "c": 3.646}, "sites": [["Sr", "1a", 0, 0, 0], ["Y", "1c", 0.5, 0.5, 0], ["Zn", "2e", 0, 0.5, 0.5]], "relaxed_in": "r²SCAN", "starting_structure": "a calculated one from the Alexandria database"}, "ground_state": {"method": "r²SCAN", "program": "our DFT code", "energy_above_hull_meV_per_atom": 113, "magnetic_order": "none"}, "notes_on_the_results": {"notes": ["Within 1.5 eV of the Fermi level the density of states, per eV and atom and averaged over about 0.1 eV, is highest (0.91) at −1.10 eV. It stays above half of that from −1.53 to +0.93 eV, which reaches beyond those 1.5 eV. Within 1.5 eV of the Fermi level it is lowest (0.27) at +1.10 eV."]}, "run_times": {"this_property": ["Our DFT code, r²SCAN single point with density of states, 2 runs (4 atoms, 490 k-points, 3,042-point k-mesh for the density of states): 27 to 28 s each on 4 vCPUs (Intel Xeon).", "Of these, the runs added for the analysis of the shells (methods run: r²SCAN) used 1.8 vCPU-minutes.", "Of these, the runs added for the analysis of the Fermi level (methods run: r²SCAN) used 1.9 vCPU-minutes.", "A calculation may also rest on runs that weren't added for it."]}}